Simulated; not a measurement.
{"material": "Re(0001) on Hf-ended HfB₂(0001) (aluminium diboride structure)", "family": "metal films on borides", "design": {"metal": "Re(0001)", "substrate": "HfB2(0001):Hf"}, "interface": "Re(0001) on Hf-ended HfB₂(0001) (aluminium diboride structure)", "metal_structure": "hcp", "model": "A clean film on a clean face, at 0 K. It is strained to a common cell with at least six of its atoms to a layer, and never to a smaller one or a multiple of that, even where the two lattices match, so it usually meets the face at many different sites. The work of adhesion is the work to part them, or twice the metal's surface energy if that is less. The contact angle follows from it by the Young–Dupré equation.", "method": "r²SCAN+rVV10 with PAW at 450 eV, in the DFT code. The learned potential PET-MAD searched for the face's reconstruction and the film's placing, and DFT relaxed the lowest that it found, with the ceramic's lower half held and the film's outer layers rigid. There is no dipole correction. Each material's crystal and surface energy, and an insulator's band edges, were calculated once beforehand, and aren't among this design's timed runs.", "check_against_measurements": {"summary": "The work of adhesion was compared with published wetting, mostly read at second hand (Samsonov 1973, Passerone 2006 and 2007, and others). Nearly all is of liquid drops, whose works were divided by 0.78, the median ratio of the liquids' measured tensions to the calculated surface energies. On 18 pairs, changes were 1.21 J/m² off, against 1.36 for predicting none. All 18 were calculated to wet fully, though 13 were measured at over 90°, perhaps on oxidised faces. Each value is then twice the metal's surface energy, whatever the substrate. With one disputed pair, Cu on TiB₂, the method is no better than predicting no change. The height is unchecked. Those pairs are all on TiB₂, ZrB₂ and HfB₂, so the other borides are unchecked, as are films of Sb, Bi and compounds.", "properties": {"work of adhesion": {"bar": "missed, with an error in a change of 1.21 J/m² where at most 0.45 was allowed, and 55% of signs right where 80% were needed", "least_change_taken_as_resolved": "1.3 J/m²"}}}, "work_of_adhesion_J_per_m2": 5.2, "work_to_part_J_per_m2": 5.2, "work_to_part_before_sides_relax_J_per_m2": 5.52, "work_to_part_by_PET_MAD_J_per_m2": 5.33, "given_back_as_sides_relax_J_per_m2": {"film": 0.29, "ceramic": 0.03}, "contact_angle_degrees": 51, "metal_surface_energy_J_per_m2": 3.21, "ceramic_surface_energy_mean_of_both_faces_J_per_m2": 4.41, "first_layer_above_highest_ceramic_atom_angstrom": 2.45, "first_layer_to_nearest_ceramic_atom": {"Re–Hf": {"least_angstrom": 2.7, "mean_angstrom": 2.79, "film_atoms": 9, "film_atoms_near_the_least": 9, "near_means_within_angstrom": 0.35}, "Re–B": {"least_angstrom": 4.17, "mean_angstrom": 4.29, "film_atoms": 9, "film_atoms_near_the_least": 8, "near_means_within_angstrom": 0.35}}, "in_the_top_angstrom_of_a_cell_of_the_bare_face": "1 Hf", "area_angstrom2": 59.5, "film_principal_strains": [0.0036, 0.0036], "angle_as_laid_between_film_shortest_in_plane_bond_and_face_shortest_repeat_degrees": 19.1, "k_mesh": [4, 4, 1], "structure_relaxed_by_PET_MAD": {"cell_angstrom": [[-7.831, 2.713, 0.0], [-6.265, -5.425, 0.0], [0.0, 0.0, 28.741]], "elements": ["Hf", "Hf", "Hf", "Hf", "Hf", "Hf", "Hf", "B", "B", "B", "B", "B", "B", "B", "B", "B", "B", "B", "B", "B", "B", "Hf", "Hf", "Hf", "Hf", "Hf", "Hf", "Hf", "B", "B", "B", "B", "B", "B", "B", "B", "B", "B", "B", "B", "B", "B", "Hf", "Hf", "Hf", "Hf", "Hf", "Hf", "Hf", "B", "B", "B", "B", "B", "B", "B", "B", "B", "B", "B", "B", "B", "B", "Re", "Re", "Re", "Re", "Re", "Re", "Re", "Re", "Re", "Re", "Re", "Re", "Re", "Re", "Re", "Re", "Re", "Re", "Re", "Re", "Re", "Re", "Re", "Re", "Re", "Re", "Re", "Re", "Re", "Re", "Re", "Re", "Re", "Re", "Re", "Re"], "positions_angstrom": [[-10.983, -2.66, 14.067], [-9.42, -0.027, 14.065], [-7.811, -2.746, 14.068], [-6.265, -0.009, 14.114], [-4.649, -2.714, 14.068], [-3.101, 0.051, 14.069], [-7.876, 2.722, 14.068], [-4.704, 0.919, 12.375], [-9.392, -1.808, 12.361], [-7.83, -4.516, 12.349], [-6.251, -1.807, 12.372], [-12.536, -1.808, 12.36], [-3.13, -1.796, 12.362], [-7.836, 0.898, 12.373], [-9.403, -3.607, 12.361], [-7.826, -0.912, 12.372], [-6.258, -3.612, 12.362], [-4.69, -0.892, 12.375], [-10.963, -0.9, 12.35], [-1.568, -0.907, 12.361], [-6.276, 1.811, 12.375], [-10.966, -2.712, 10.62], [-9.395, 0.002, 10.62], [-7.829, -2.708, 10.62], [-6.265, 0.003, 10.633], [-4.699, -2.707, 10.62], [-3.136, 0.004, 10.62], [0.0, -0.0, 10.62], [-4.698, 0.904, 8.891], [-9.397, -1.808, 8.891], [-7.831, -4.521, 8.891], [-6.265, -1.808, 8.891], [-12.529, -1.808, 8.891], [-3.132, -1.808, 8.891], [-7.831, 0.904, 8.891], [-9.397, -3.617, 8.891], [-7.831, -0.904, 8.891], [-6.265, -3.617, 8.891], [-4.698, -0.904, 8.891], [-10.963, -0.904, 8.891], [-1.566, -0.904, 8.891], [-6.265, 1.808, 8.891], [-10.963, -2.713, 7.114], [-9.397, -0.0, 7.114], [-7.831, -2.713, 7.114], [-6.265, -0.0, 7.114], [-4.698, -2.713, 7.114], [-3.132, -0.0, 7.114], [0.0, 0.0, 7.114], [-4.698, 0.905, 5.5], [-9.396, -1.808, 5.5], [-7.83, -4.521, 5.5], [-6.264, -1.808, 5.5], [-12.529, -1.808, 5.5], [-3.132, -1.808, 5.5], [-7.83, 0.905, 5.5], [-9.398, -3.617, 5.5], [-7.832, -0.905, 5.5], [-6.265, -3.617, 5.5], [-4.699, -0.905, 5.5], [-10.964, -0.905, 5.5], [-1.567, -0.905, 5.5], [-6.265, 1.808, 5.5], [-15.653, -1.763, 16.536], [-13.69, 0.076, 16.531], [-17.799, -3.688, 16.529], [-12.919, -2.645, 16.522], [-10.953, -0.859, 16.552], [-15.061, -4.38, 16.524], [-18.211, -0.973, 16.534], [-16.241, 1.054, 16.517], [-20.354, -2.645, 16.84], [-16.191, -3.258, 18.742], [-14.087, -1.471, 18.743], [-12.012, 0.344, 18.744], [-13.594, -4.139, 18.836], [-11.466, -2.368, 18.74], [-9.39, -0.538, 18.738], [-18.749, -2.356, 18.836], [-16.685, -0.542, 18.745], [-14.623, 1.221, 18.83], [-15.652, -1.759, 21.016], [-13.564, 0.049, 21.016], [-17.74, -3.568, 21.016], [-13.042, -2.664, 21.016], [-10.954, -0.855, 21.016], [-15.13, -4.472, 21.016], [-18.262, -0.855, 21.016], [-16.174, 0.953, 21.016], [-20.351, -2.664, 21.016], [-16.174, -3.266, 23.241], [-14.086, -1.458, 23.241], [-11.998, 0.35, 23.241], [-13.564, -4.171, 23.241], [-11.476, -2.362, 23.241], [-9.387, -0.554, 23.241], [-18.784, -2.362, 23.241], [-16.696, -0.554, 23.241], [-14.608, 1.255, 23.241]]}, "structure_relaxed_by_DFT": {"cell_angstrom": [[-7.831, 2.713, 0.0], [-6.265, -5.425, 0.0], [0.0, 0.0, 28.741]], "elements": ["Hf", "Hf", "Hf", "Hf", "Hf", "Hf", "Hf", "B", "B", "B", "B", "B", "B", "B", "B", "B", "B", "B", "B", "B", "B", "Hf", "Hf", "Hf", "Hf", "Hf", "Hf", "Hf", "B", "B", "B", "B", "B", "B", "B", "B", "B", "B", "B", "B", "B", "B", "Hf", "Hf", "Hf", "Hf", "Hf", "Hf", "Hf", "B", "B", "B", "B", "B", "B", "B", "B", "B", "B", "B", "B", "B", "B", "Re", "Re", "Re", "Re", "Re", "Re", "Re", "Re", "Re", "Re", "Re", "Re", "Re", "Re", "Re", "Re", "Re", "Re", "Re", "Re", "Re", "Re", "Re", "Re", "Re", "Re", "Re", "Re", "Re", "Re", "Re", "Re", "Re", "Re", "Re", "Re"], "positions_angstrom": [[-10.968, -2.667, 14.086], [-9.431, -0.018, 14.081], [-7.82, -2.745, 14.076], [-6.266, -0.008, 14.107], [-4.663, -2.732, 14.084], [-3.103, 0.033, 14.076], [-7.868, 2.721, 14.074], [-4.703, 0.911, 12.387], [-9.394, -1.808, 12.37], [-7.831, -4.52, 12.357], [-6.257, -1.807, 12.386], [-12.532, -1.81, 12.368], [-3.133, -1.803, 12.37], [-7.833, 0.898, 12.385], [-9.401, -3.613, 12.371], [-7.827, -0.909, 12.386], [-6.262, -3.616, 12.371], [-4.696, -0.896, 12.388], [-10.964, -0.903, 12.36], [-1.566, -0.906, 12.37], [-6.272, 1.807, 12.388], [-10.963, -2.715, 10.636], [-9.396, 0.002, 10.636], [-7.83, -2.709, 10.635], [-6.264, 0.001, 10.65], [-4.701, -2.711, 10.636], [-3.135, -0.0, 10.635], [0.002, -0.001, 10.635], [-4.698, 0.904, 8.891], [-9.397, -1.808, 8.891], [-7.831, -4.521, 8.891], [-6.265, -1.808, 8.891], [-12.529, -1.808, 8.891], [-3.132, -1.808, 8.891], [-7.831, 0.904, 8.891], [-9.397, -3.617, 8.891], [-7.831, -0.904, 8.891], [-6.265, -3.617, 8.891], [-4.698, -0.904, 8.891], [-10.963, -0.904, 8.891], [-1.566, -0.904, 8.891], [-6.265, 1.808, 8.891], [-10.963, -2.713, 7.114], [-9.397, 0.0, 7.114], [-7.831, -2.713, 7.114], [-6.265, 0.0, 7.114], [-4.698, -2.713, 7.114], [-3.132, 0.0, 7.114], [0.0, 0.0, 7.114], [-4.698, 0.905, 5.5], [-9.396, -1.808, 5.5], [-7.83, -4.521, 5.5], [-6.264, -1.808, 5.5], [-12.529, -1.808, 5.5], [-3.132, -1.808, 5.5], [-7.83, 0.905, 5.5], [-9.398, -3.617, 5.5], [-7.832, -0.905, 5.5], [-6.265, -3.617, 5.5], [-4.699, -0.905, 5.5], [-10.964, -0.905, 5.5], [-1.567, -0.905, 5.5], [-6.265, 1.808, 5.5], [-15.651, -1.773, 16.524], [-13.706, 0.049, 16.541], [-17.798, -3.722, 16.521], [-12.905, -2.638, 16.517], [-10.955, -0.87, 16.549], [-15.068, -4.368, 16.531], [-18.187, -0.986, 16.544], [-16.265, 1.052, 16.516], [-20.351, -2.652, 16.804], [-16.204, -3.263, 18.69], [-14.086, -1.492, 18.693], [-12.006, 0.34, 18.705], [-13.596, -4.158, 18.749], [-11.476, -2.377, 18.701], [-9.392, -0.554, 18.699], [-18.758, -2.36, 18.754], [-16.677, -0.542, 18.694], [-14.614, 1.217, 18.749], [-15.656, -1.766, 20.985], [-13.568, 0.042, 20.985], [-17.744, -3.575, 20.985], [-13.046, -2.67, 20.985], [-10.957, -0.862, 20.985], [-15.134, -4.479, 20.985], [-18.266, -0.862, 20.985], [-16.178, 0.946, 20.985], [-20.354, -2.67, 20.985], [-16.178, -3.273, 23.21], [-14.09, -1.465, 23.21], [-12.002, 0.344, 23.21], [-13.568, -4.178, 23.21], [-11.479, -2.369, 23.21], [-9.391, -0.561, 23.21], [-18.788, -2.369, 23.21], [-16.7, -0.561, 23.21], [-14.612, 1.248, 23.21]]}, "run_times": ["search of a film's placings with PET-MAD (99 atoms): 30 s on 16 vCPUs (AMD EPYC).", "r²SCAN+rVV10 relaxation of a slab, 5 runs (36 to 99 atoms): 27 to 468 s each on 16 vCPUs (AMD EPYC, Intel Xeon)."]}